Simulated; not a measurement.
{"formula": "Rb4U3PuO12", "space_group": "C2/m", "property": "altermagnetism and spin splitting", "method": {"name": "r²SCAN+U (U = 1 eV on uranium and 1 eV on Pu)", "program": "dft", "known_error": "Its classing of a given order agreed with a second analysis for all 137 antiferromagnets in our tests, so it is as sure as the calculated order and structure."}, "notes": ["The values leave out spin–orbit coupling.", "The remaining notes are on the crystal's structure and ground state.", "The moments on uranium and plutonium are the spins alone, without the orbital moment, which opposes the spin and is usually as large or larger. The real moments on uranium and plutonium, and their order, may be quite different, or they may vanish.", "In our tests on UO₂, CeO₂ and CeF₃, the gap in r²SCAN+U was about 1 to 3 eV too narrow (against the measured gaps in Chen and Kaltsoyannis, J. Phys. Chem. C 126, 11426, 2022; Lukens et al., Chemical Science, 2023; and Itoh et al., Journal of Luminescence, 2009).", "With spin–orbit coupling a gap in r²SCAN+U is usually too narrow, so it needn't be nearer the real one than the gap without.", "r²SCAN+U can choose the wrong magnetic order, or give one to a crystal that really has none.", "With a U, an order of the f orbitals can distort a crystal far more than it really does."], "caution": "The crystal's structure or ground state is in some doubt; see the notes after the results.", "structure": {"cell": {"a": 8.684, "b": 12.26, "c": 7.511, "beta": 125.1}, "sites": [["Rb", "2a", 0, 0, 0], ["Rb", "2b", 0, 0.5, 0], ["Rb", "4f", 0.25, 0.25, 0.5], ["U", "2c", 0, 0, 0.5], ["U", "4e", 0.25, 0.25, 0], ["Pu", "2d", 0, 0.5, 0.5], ["O", "4g", 0, 0.2505, 0], ["O", "4i", 0.2358, 0, 0.4969], ["O", "8j", 0.1219, 0.1218, 0.7426], ["O", "8j", 0.1312, 0.3721, 0.7591]], "relaxed_in": "r²SCAN+U (U = 1 eV on uranium and 1 eV on Pu)", "starting_structure": "a calculated one from the Alexandria database"}, "values": {"is_altermagnet": false, "largest_spin_moment_within_a_sphere_μB": 3.59}, "ground_state": {"method": "r²SCAN+U", "program": "dft", "energy_above_hull_meV_per_atom": 29, "magnetic_order": "antiferromagnetic"}, "notes_on_the_results": {"notes": ["In the calculated order, spins are opposed in all of the Pu–U2 pairs at 4.34 Å and in all of the U2–U2 pairs at 4.34 Å. An element's sites are numbered as they come in the structure. The real crystal's pattern can be another.", "It isn't an altermagnet, since a translation takes one spin's atoms to the other's, which makes the two spins' bands the same at every k-point. None of the orders that were searched is one.", "The remaining notes are on the crystal's structure and ground state.", "The crystal's structure is within 0.1 Å of space group I4/mmm.", "The crystal's relaxation began in space group Im-3m with 20 atoms in the primitive cell, and didn't keep that symmetry.", "The ground state's band edges weren't searched for again with spin–orbit coupling, so its gap with that may be too wide."]}}